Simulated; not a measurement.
{"formula": "CuZrF6", "space_group": "C2/m", "property": "effective masses", "method": {"name": "r²SCAN without spin–orbit coupling or phonons, as the bare bands' conductivity masses, averaged over each edge's carriers at 300 K", "program": "The DFT code and BoltzTraP2 26.3.1", "known_error": "We have no test on magnets or on bands as narrow as its electrons' and holes', whose masses depend strongly on the functional, and whose real carriers often hop as small polarons."}, "notes": ["A carrier's mass is the harmonic mean over directions.", "The distance to the next band is the least at one k-point, among the states within 0.1 eV of the edge.", "The masses are averaged over magnetic domains.", "The moments are held in their order, which a real crystal may have lost at 300 K. Another order, even of nearly the same energy, can halve or double a heavy mass.", "Values are capped at 50 mₑ. A heavier mass is only rough, and the interpolation's noise can make it far too light.", "The remaining notes are on the crystal's structure and ground state.", "r²SCAN can choose the wrong magnetic order, or give one to a crystal that really has none."], "caution": "Some of these results are doubtful; see the notes after them.", "values": {"electron_mass_mₑ": 37, "electron_masses_by_direction_mₑ": {"along b": 24, "along a": 25, "normal to the ab plane": "over 50"}, "electron_density_of_states_mass_mₑ": 22, "effective_density_of_conduction_states_at_300_K_per_cm3": 2.6e+21, "distance_to_the_next_conduction_band_of_its_spin_eV": 3.44, "hole_mass_mₑ": 29, "hole_masses_by_direction_mₑ": {"at 20° from [101]": 15, "along b": 46, "at 4° from [10−1]": "over 50"}, "hole_density_of_states_mass_mₑ": 14, "effective_density_of_valence_states_at_300_K_per_cm3": 1.3e+21, "distance_to_the_next_valence_band_of_its_spin_eV": 0.85}, "structure": {"cell": {"a": 7.774, "b": 7.913, "c": 5.615, "beta": 132.8}, "sites": [["Cu", "2a", 0, 0, 0], ["Zr", "2b", 0, 0.5, 0], ["F", "4g", 0, 0.2441, 0], ["F", "4i", 0.2012, 0, 0.9163], ["F", "4i", 0.3082, 0, 0.5251]], "relaxed_in": "r²SCAN", "starting_structure": "a calculated one from the Materials Project"}, "ground_state": {"method": "r²SCAN", "program": "dft", "energy_above_hull_meV_per_atom": 49, "magnetic_order": "antiferromagnetic"}, "notes_on_the_results": {"notes": ["Electrons: 24.0 mₑ along b, 25.1 along a and 2200 normal to the ab plane, with a harmonic mean of 36.6. Their density-of-states mass, with all bands and valleys, is 21.8 mₑ. At the edge's own wavevector, the next band of its spin lies 3.52 eV higher. Among the states within 0.1 eV of the edge, that vertical distance falls to about 3.44 eV.", "Holes: 15.1 mₑ at 20° from [101], 45.8 along b and 65 at 4° from [10−1], with a harmonic mean of 29.0. Their density-of-states mass, with all bands and valleys, is 14.2 mₑ. At the edge's own wavevector, the next band of its spin lies 0.88 eV lower. Among the states within 0.1 eV of the edge, that vertical distance falls to about 0.85 eV.", "The gap of these bands, 1.20 eV, is well under HSE06's, 4.78, but HSE06 can overstate the gaps of such compounds, so either may be the nearer.", "The magnetic cell is twice as large as the crystal's primitive cell. That folds the bands, so the next band can be the same one, brought from another wavevector.", "The remaining notes are on the crystal's structure and ground state.", "Started from a learned potential's guess instead, DFT relaxes the crystal into another form, with space group P-1 and 14.32 Å³ per atom, which is 5 meV per atom lower.", "Without a U, the gap in r²SCAN of a compound with moments on an open d shell can be several times too narrow."]}, "run_times": {"this_property": ["r²SCAN single point with band energies, 5 runs (16 atoms, 180 k-points, spin-polarised): from 31 s (bands at 1 k-point) to 56 s (bands at 320 k-points) on 16 vCPUs (AMD EPYC), summing to 3.4 min.", "BoltzTraP2, band interpolation and Boltzmann transport (16 atoms, 4 bands, 136 irreducible k-points): 4 s on 4 vCPUs (AMD EPYC).", "Together these used 54 vCPU-minutes."]}}